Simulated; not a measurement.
{"formula": "FeO", "space_group": "P2_1/m", "property": "relaxed structure and ground state", "method": {"name": "vdW-DF2", "program": "VASP 6.6.1", "in_general": "The crystal is relaxed with density functional theory in VASP, a plane-wave PAW code, using vdW-DF2, a nonlocal van der Waals functional, with spin. DFT starts from a learned potential's guess (PET-MAD or PET-OMat) where that lies near the starting structure, and from the starting structure too where the guess goes far. A few collinear magnetic orders are tried wherever a moment survives, and the relaxation keeps the starting symmetry unless such an order lowers it. All this is at 0 K, for perfectly ordered crystals, without zero-point energy, spin–orbit coupling or a Hubbard U. VASP gives the energies, forces and stresses, and our own optimiser moves the atoms and the cell, with the stress corrected for the finite cutoff.", "caveats": ["This functional's exchange is a GGA's, which makes a magnetic insulator's gap far too narrow, or closes it. In our test rev-vdW-DF2 gave NiCl₂ 1.0 eV, where HSE06 gave 4.2.", "The ground state's runs didn't search the filling of the open d or f shell, so a state of lower energy, perhaps with a gap, may have been missed.", "Real wüstite lacks some of its Fe. This is ideal FeO, starting from the slightly rhombohedral cell that was measured at 10 K."]}, "notes": ["This functional's exchange is a GGA's, which makes a magnetic insulator's gap far too narrow, or closes it. In our test rev-vdW-DF2 gave NiCl₂ 1.0 eV, where HSE06 gave 4.2."], "caution": "Some of these results are doubtful; see the notes after them.", "values": {"volume_Å3_per_atom": 10.56, "density_g_per_cm3": 5.65, "formation_energy_eV_per_atom": -1.131, "band_gap_eV": 0.0, "magnetic_order": "antiferromagnetic", "net_spin_moment_μB_per_formula_unit": 0.0, "largest_atomic_spin_moment_μB": 3.37}, "structure": {"cell": {"a": 3.059, "b": 3.059, "c": 4.514, "beta": 90.25}, "sites": [["Fe", "2e", 0.248, 0.25, 0.2251], ["O", "2e", 0.2514, 0.25, 0.7339]], "relaxed_in": "vdW-DF2", "starting_structure": "a measured one from the Crystallography Open Database", "before_relaxation": {"space_group": "R-3m", "cell": {"a": 3.037, "c": 7.553}, "sites": [["Fe", "3a", 0, 0, 0], ["O", "3b", 0, 0, 0.5]]}}, "measured": ["Measured at 10 K, in space group R-3m: a = 3.037 Å and c = 7.553 Å (Fjellvåg et al., American Mineralogist 87, 347, 2002; COD 9002669). The relaxed volume is 5.0% larger. The relaxed crystal is less symmetric than the measured one: its cell's shape differs by strains of up to 2.9%, and its atoms are displaced by up to 0.11 Å. The measured crystal has half as many atoms in its primitive cell."], "notes_on_the_results": {"notes": ["Relaxed FeO: space group P2_1/m, which is within 0.1 Å of space group P4/nmm, 4 atoms in the primitive cell, 10.56 Å³ per atom, 5.65 g/cm³", "The crystal began in space group R-3m with 2 atoms in the primitive cell, and lost some of that symmetry.", "Neighbours: Fe has 6 O (4 at 2.17, 1 at 2.22 and 1 at 2.30 Å) [FeO₆ octahedron, angles 85 to 95°]. O has 6 Fe (4 at 2.17, 1 at 2.22 and 1 at 2.30 Å). The shortest Fe–Fe distance is 2.96 Å.", "DFT ends in this structure both from the starting structure and from a learned potential's guess.", "Formation energy: −1.131 eV per atom, from ferromagnetic bcc Fe (space group Im-3m) and O₂ molecules.", "Magnetism: undecided, since the states that were compared may fill their orbitals differently. The results here are for the one that ends lowest, which is antiferromagnetic, with no net moment. Spins are parallel out to 3.06 Å, and opposed in all of the Fe–Fe pairs at 3.29 Å and in none at 4.33 Å. The spins form (001) layers 2.0 to 2.5 Å apart, two up and two down. The pairs that O bridges at over 140° are Fe–O–Fe at 4.33 Å (170°), all parallel; and Fe–O–Fe at 4.51 Å (179°), all opposed. The moments within atomic spheres, whose radii are about 0.4 of each atom's shortest bond and so grow with it, are Fe ±3.37, O ±0.23 μB.", "This is the lowest state found from seven collinear starts. On the structure relaxed from parallel spins, rougher runs with fewer k-points give the states these energies in meV per Fe, by the share of Fe–Fe pairs that are opposed: 1/4 at 3.11 Å and half at 4.40 Å, −8.8; half at 3.11 Å and all at 4.40 Å, −1.4; parallel, 0; this order (1/3 at 3.11 Å and 1/3 at 4.40 Å), +15.4. With each relaxed and with the full k-points, this state lies 40 meV per Fe below parallel spins. The order that is lowest in the list ends 12.9 meV per Fe above this one. The list leaves out further states, from +119 up.", "This order ends lower than in the list, after a relaxation that strains the crystal by up to 2.5% and shifts atoms by up to 0.11 Å.", "This order drops a symmetry axis through the Fe ions, whose partly filled d level can then take a filling of its orbitals that parallel spins may have missed. So its difference from parallel spins may not be a coupling of the spins and isn't counted as one, and the order is in doubt.", "Band gap (vdW-DF2): none, so it is a metal. The density of states at the Fermi level, averaged over about 0.1 eV, is 0.59 per eV per atom."], "on_the_method": {"caveats": ["This order drops a symmetry axis through the Fe ions, whose partly filled d level can then take a filling of its orbitals that parallel spins may have missed. So its difference from parallel spins may not be a coupling of the spins and isn't counted as one, and the order is in doubt."]}}, "run_times": {"this_calculation": ["VASP, vdW-DF2 single point, 15 runs: from 13 s (2 atoms, 9×9×9 k-mesh, light settings) to 15 min (8 atoms, 1,728 k-points, spin-polarised) on 16 vCPUs, summing to 27 min.", "The learned potential PET-OMat, finite-difference Hessian to precondition DFT's relaxation, 9 runs: from 7 s (8 atoms) to 11 s (4 atoms) on 4 vCPUs, summing to 86 s.", "VASP, vdW-DF2 relaxation, 9 runs (spin-polarised): from 89 s (4 atoms, 500 k-points, 3 steps) to 40 min (8 atoms, 1,728 k-points, 3 steps) on 16 vCPUs, summing to 2.3 h.", "VASP, vdW-DF2 single point with band energies (8 atoms, 1,728 k-points, bands at 326 k-points, spin-polarised): 28 min on 16 vCPUs (AMD EPYC).", "Together these used 52 vCPU-hours."]}}